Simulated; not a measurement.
{"formula": "BaLaPd8B2", "space_group": "P6/mmm", "property": "optical response and colour of a metal", "method": {"name": "r²SCAN", "program": "dft", "known_error": "In our tests on 21 metals, its reflectance near 633 nm missed the measured one by 4 percentage points in the median, but by 19 to 28 in copper, TiN and AuAl₂, and in an earlier test by 38 in VN."}, "notes": ["The spectrum is that of independent particles, without local fields or spin–orbit coupling. The free electrons' damping isn't calculated, but taken as 0.1 eV. The transitions between bands are smeared by 0.1 eV, and their lifetimes, which would smooth peaks and dips, are left out.", "A reflectance is a flat surface's at normal incidence, and the colour is that of its mirror reflection in daylight. They and ε are means over polarisations. The film is free-standing and has that mean ε, and the sunlight is AM1.5G. The sphere is far smaller than the wavelength, and a value for a range is a mean over photon energy. The dip is the lowest clear local minimum from 390 to 750 nm, and its place is only rough.", "r²SCAN misplaces the f levels of La, so the transitions from or to them are unreliable.", "The lowest plasmon is taken as the first energy at which ε₁ rises through zero with an ε₂ under 2, or under 5 if that zero is sharp. The strongest peak of energy loss can lie far higher. Over 8 eV ε₁ often grazes zero, so the plasmon can be many eV wide, and another zero could have counted. Its energy hasn't been tested against measurement."], "values": {"unscreened_plasma_energy_of_free_electrons_eV": 3.37, "least_unscreened_plasma_energy_over_polarisations_eV": 2.59, "polarisation_of_plasmon_and_onset": "along c", "lowest_plasmon_eV": 8.79, "interband_onset_eV": null, "reflectance_percent": {"450 nm": 50, "550 nm": 54, "633 nm": 52, "650 nm": 51}, "permittivity_at_633_nm": {"ε1": 3.8, "ε2": 21}, "dip_in_reflectance": {"wavelength_nm": 720, "reflectance_percent": 48}, "interband_ε2": {"0.5 eV": 64, "0.75 eV": 54, "1 eV": 32, "1.25 eV": 22, "1.5 eV": 18, "2 eV": 21, "3 eV": 13, "5 eV": 6.0}, "colour_CIELAB": {"L*": 78, "a*": -2, "b*": 3, "C*": 3}, "sunlight_absorbed_by_an_opaque_piece_percent": 45, "daylight_through_a_10_nm_film_percent": 24, "width_of_hyperbolic_range_eV": 0.0, "absorption_of_a_small_sphere_in_water_um2_per_um3": {"400 to 700 nm": 16, "700 to 1350 nm": 6.5}, "mean_interband_ε2_from_800_to_2500_nm": 37}, "structure": {"cell": {"a": 5.55, "c": 7.627}, "sites": [["Ba", "1a", 0, 0, 0], ["La", "1b", 0, 0, 0.5], ["Pd", "2c", "1/3", "2/3", 0], ["Pd", "6i", 0.5, 0, 0.3062], ["B", "2d", "1/3", "2/3", 0.5]], "relaxed_in": "r²SCAN", "starting_structure": "a calculated one, made by putting other elements into a structure from the Materials Project or the Crystallography Open Database and relaxing it with the learned potential PET-OMat"}, "ground_state": {"method": "r²SCAN", "program": "dft", "energy_above_hull_meV_per_atom": 4, "magnetic_order": "none"}, "notes_on_the_results": {"notes": ["The free electrons' plasma energy is 3.37 eV (2.6 across c and 4.5 along c). The plasmon is given for light polarised along c, where the crystal conducts best. That polarisation's ε₁ first rises through zero at 1.68 eV, but with an ε₂ of 18 that is too damped to count as a plasmon. The lowest zero that is sharp, or has little loss, is the plasmon at 8.79 eV. By axis, the lowest plasmons are: 7.06 eV (a zero at 0.29 eV is too damped) across c and none under 8 eV (a zero at 1.68 eV is too damped) along c.", "Up to 8 eV, the mean ε₂ of the transitions between bands has a local peak of 68 at 0.6 eV. For light polarised along c, the ε₂ of the transitions between bands is already over 1 at 0.3 eV, the lowest energy that is looked at, so no onset is given. A clear window, in which it stays under 1 just above the plasmon, is looked for only where the plasmon lies under 5 eV.", "At 633 nm, depending on the polarisation, it reflects 50% across c and 55% along c, a contrast of 4 points by the unrounded values.", "The absorption of a small sphere of it in water has no strong, clear peak between 0.5 and 5 eV, but rises to 78 μm² per μm³ by 5 eV. The sphere's plasmon needs ε₁ near −3.5 and a small ε₂.", "From 6.49 eV to 6.95 eV, ε₁ is negative for one polarisation and positive for another, and that is the widest of several such stretches. But to count as hyperbolic it has to be larger in size than ε₂ in both, and no such range is 0.05 eV wide. Within that stretch it comes nearest at 6.76 eV, where ε is −1.1 + 3.5i across c and 0.83 + 3.7i along c."]}, "run_times": {"this_property": ["r²SCAN single point with independent-particle optics (12 atoms, 384 k-points, 205 bands, k·p interpolation between the k-points): 2.1 min on 4 vCPUs (AMD EPYC)."]}}